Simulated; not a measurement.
{"formula": "Ca2BN2Cl", "space_group": "Pnma", "property": "lattice thermal conductivity", "of": {"temperature_K": 300}, "method": {"name": "the phonons' Boltzmann equation with three-phonon, four-phonon and isotope scattering, and wave-like tunnelling between branches, on forces from r²SCAN", "program": "The DFT code, phono3py 4.13 and FourPhonon 1.3, with our own scripts for the force constants", "known_error": "In our test of r²SCAN near 300 K on 44 crystals that are bonded in three dimensions, it lay typically 13% above single crystals' measured values and 50% above polycrystals', and one in ten was off by a factor of 2."}, "notes": ["The conductivity is a mean over directions, for the perfect lattice as it is at 0 K, whether or not that survives to this temperature.", "The force constants were fitted to the forces in 58 randomly displaced supercells, with Born charges found by perturbation theory with r²SCAN.", "The strongest bonds set the cubic forces' share, which says little of a loosely held atom.", "The carriers' medians are weighted by the heat that each mode carries, and that of the free path needn't be the product of the other two. These medians follow whichever modes still carry the heat, so more scattering can raise them.", "The carriers' speed along a direction is only its part that way, and the figures that name no direction are of the mean.", "Branches are counted from the lowest at each wavevector.", "The phonons' mesh has 325 wavevectors, and a listed mode's share of the heat is that of all its equivalent wavevectors together. The modes nearest Γ also stand for the longer waves that the mesh misses, so their shares, and those of the lowest frequencies, depend on the mesh.", "Tunnelling between branches is in the conductivity, and is left out of the shares of the heat and of the medians.", "An element's sites are numbered in the order in which the structure lists them.", "Wavevectors q are in the reciprocal axes of the conventional cell.", "The remaining notes are on the crystal's structure and ground state.", "The gap in r²SCAN is typically 20 to 30% too narrow, by our tests."], "values": {"conductivity_W_per_m_K": 3.9, "conductivity_by_axis_W_per_m_K": {"a": 3.0, "b": 6.0, "c": 2.9}, "isotopically_pure_conductivity_W_per_m_K": 4.0, "conductivity_in_100_nm_grains_W_per_m_K": 3.1, "conductivity_by_axis_within_one_100_nm_grain_W_per_m_K": {"a": 2.3, "b": 4.9, "c": 2.2}, "frequency_below_which_heat_is_carried_in_100_nm_grains_cm-1": {"50%": 91, "90%": 217}, "percent_of_heat_by_the_lowest_three_branches_in_100_nm_grains": 46, "lattice_thermal_diffusivity_mm2_per_s": 2.1, "isochoric_heat_capacity_MJ_per_m3_K": 1.87, "heat_carriers": {"median_free_path_nm": 15, "median_speed_km_per_s": 2.7, "median_lifetime_ps": 6.1, "percent_of_heat_capacity_that_carries_half_the_heat": 2.1}, "heat_carriers_along_the_best_direction": {"median_speed_km_per_s": 2.0, "median_lifetime_ps": 5.4, "percent_of_heat_capacity_that_carries_half_the_heat": 2.4}, "heat_carriers_along_the_worst_direction": {"median_speed_km_per_s": 2.1, "median_lifetime_ps": 7.1, "percent_of_heat_capacity_that_carries_half_the_heat": 0.5}, "frequency_below_which_heat_is_carried_cm-1": {"50%": 78, "90%": 194}, "percent_of_heat_by_frequency_cm-1": {"0 to 50": 27, "50 to 100": 38, "100 to 150": 20, "150 to 200": 6, "200 to 250": 4, "250 to 300": 2, "over 300": 3}, "percent_of_heat_by_branch": {"1": 16, "2": 23, "3": 16, "4": 8, "5": 5, "6": 3, "7 to 72": 30}, "modes_that_carry_the_most_heat": [{"branch": 2, "at": "q = (0, 1/13, 1/5)", "equivalent_wavevectors": 4, "frequency_cm-1": 35, "speed_km_per_s": 3.4, "lifetime_ps": 40, "percent_of_heat": 2.6}, {"branch": 3, "at": "q = (0, 0, 1/5)", "equivalent_wavevectors": 2, "frequency_cm-1": 49, "speed_km_per_s": 6.1, "lifetime_ps": 17, "percent_of_heat": 2.4}, {"branch": 3, "at": "q = (1/5, 1/13, 0)", "equivalent_wavevectors": 4, "frequency_cm-1": 54, "speed_km_per_s": 6.0, "lifetime_ps": 10, "percent_of_heat": 2.0}, {"branch": 2, "at": "q = (1/5, 1/13, 1/5)", "equivalent_wavevectors": 8, "frequency_cm-1": 39, "speed_km_per_s": 3.2, "lifetime_ps": 18, "percent_of_heat": 2.0}, {"branch": 3, "at": "q = (0, 1/13, 0)", "equivalent_wavevectors": 2, "frequency_cm-1": 41, "speed_km_per_s": 6.0, "lifetime_ps": 16, "percent_of_heat": 1.9}, {"branch": 3, "at": "q = (1/5, 0, 0)", "equivalent_wavevectors": 2, "frequency_cm-1": 36, "speed_km_per_s": 6.3, "lifetime_ps": 18, "percent_of_heat": 1.9}, {"branch": 3, "at": "q = (1/5, 0, 1/5)", "equivalent_wavevectors": 4, "frequency_cm-1": 58, "speed_km_per_s": 4.9, "lifetime_ps": 12, "percent_of_heat": 1.7}, {"branch": 2, "at": "q = (0, 1/13, 0)", "equivalent_wavevectors": 2, "frequency_cm-1": 23, "speed_km_per_s": 3.6, "lifetime_ps": 34, "percent_of_heat": 1.4}], "heat_capacity_weighted_anharmonic_linewidth_percent_of_frequency": 1.5, "cubic_forces_at_classical_thermal_displacements_percent_of_harmonic": 16, "four_phonon_percent_of_heat_carrying_phonons_scattering": 11, "tunnelling_percent_of_conductivity": 7}, "structure": {"cell": {"a": 11.639, "b": 3.889, "c": 8.989}, "sites": [["Ca", "4c", 0.0898, 0.25, 0.1091], ["Ca", "4c", 0.17, 0.25, 0.5502], ["B", "4c", 0.3346, 0.25, 0.3185], ["N", "4c", 0.2871, 0.25, 0.1837], ["N", "4c", 0.3775, 0.25, 0.4575], ["Cl", "4c", 0.4387, 0.25, 0.8471]], "relaxed_in": "r²SCAN", "starting_structure": "a measured one from the Crystallography Open Database"}, "ground_state": {"method": "r²SCAN", "program": "dft", "energy_above_hull_meV_per_atom": 0, "magnetic_order": "none"}, "notes_on_the_results": {"notes": ["The conductivity would be 23% higher without four-phonon scattering, and 2% lower in the relaxation-time approximation. The rise without four-phonon scattering is more than those collisions' share suggests, partly since it rests on modes with little other scattering, which are sampled coarsely.", "Our own correction for the longest sound waves, which phono3py's mesh samples poorly, gives 10% of the conductivity.", "The grains' walls are taken to scatter every phonon. The conductivity in grains includes 0.29 W/(m K) of tunnelling, which was calculated again with the walls' scattering added to the modes' widths. The values by axis within one grain include tunnelling.", "Tunnelling isn't calculated again for the mean values without four-phonon scattering and with one isotope of each element, but is held at 0.29 W/(m K).", "By the fitted force constants, the lowest optical mode at Γ is 66 cm⁻¹, moving the atoms mostly along c, with 49% of its kinetic energy on Ca (32% on Ca2 and 17% on Ca1), 28% on Cl and 19% on N (11% on N1); and the lowest mode of the waves that double the cell, at q = (1/2, 0, 0), is 39 cm⁻¹, moving the atoms mostly along c, with 53% of its kinetic energy on Ca (30% on Ca2 and 23% on Ca1), 24% on Cl and 17% on N (10% on N1). Under 40 cm⁻¹ the fit can be off by tens of cm⁻¹, and can hide a weak instability. A mode can be low because its atoms are heavy, so these shares needn't show which atom is held most loosely.", "A separate calculation of its harmonic spectrum, by frozen waves, found no imaginary mode at its own wavevectors."]}, "run_times": {"this_property": ["Drawing of randomly displaced supercells: 2 s on 4 vCPUs (AMD EPYC).", "r²SCAN single point, 56 runs: from 8 s (72 atoms, 4 k-points) to 40 s (120 atoms, 2×2×2 k-mesh) on 16 vCPUs (AMD EPYC), summing to 12 min.", "r²SCAN single point, 6 runs (72 atoms, 2 k-points): 16 s each on 4 vCPUs (AMD EPYC), summing to 96 s.", "r²SCAN DFPT permittivity and Born charges with their ground state (24 atoms, 24 k-points, further k-points of its own for the field's response): 38 s on 4 vCPUs (Intel Xeon 6975P-C).", "phono3py and FourPhonon, phonon Boltzmann transport with three-phonon scattering and randomly sampled four-phonon processes, after a fit of force constants to given forces (24 atoms, 325 three-phonon q-points): 6.8 min on 16 vCPUs (AMD EPYC).", "Together these used 5.3 vCPU-hours."]}}